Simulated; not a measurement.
{"formula": "ZnH2SBr2", "space_group": "Cmc2_1", "property": "band gap", "method": {"name": "HSE06, without phonons or spin–orbit coupling, but for the values that name the coupling", "program": "dft", "known_error": "In our tests on crystals other than halides to which it gave 4 to 6 eV, HSE06 missed 14 measured band gaps by 0.4 eV on average, nearly always too narrow, and 28 edges of absorption by as much, either way."}, "caution": "The crystal's structure or ground state is in some doubt; see the notes after the results.", "values": {"band_gap_eV": 4.02, "gap_type": "direct", "valence_top_at": "Γ", "conduction_bottom_at": "Γ", "least_direct_gap_eV": 4.02, "band_gap_with_spin_orbit_eV": 3.99}, "structure": {"cell": {"a": 13.178, "b": 5.239, "c": 7.783}, "sites": [["Zn", "4a", 0, 0.303, 0], ["H", "8b", 0.0746, 0.1751, 0.3584], ["S", "4a", 0, 0.0265, 0.2824], ["Br", "8b", 0.1518, 0.5204, 1.0231]], "relaxed_in": "r²SCAN+rVV10", "starting_structure": "a calculated one from the Alexandria database"}, "ground_state": {"method": "r²SCAN+rVV10", "program": "dft", "energy_above_hull_meV_per_atom": 80, "band_gap_eV": 3.29, "magnetic_order": "none"}, "notes_on_the_results": {"notes": ["The gap with spin–orbit coupling is HSE06's, less the 0.03 eV that the coupling takes from the gap in r²SCAN on this structure.", "The remaining notes are on the crystal's structure and ground state.", "The crystal's relaxation moved far from the starting structure."]}, "run_times": {"this_property": ["HSE06 single point with band energies, 2 runs (12 atoms, 32 k-points, bands at 1 k-point): 16 s each on 16 vCPUs (Intel Xeon).", "r²SCAN single point, 2 runs (12 atoms): 8 s (45 k-points) and 17 s (160 k-points) on 4 vCPUs (Intel Xeon).", "r²SCAN single point with band energies, 2 runs (12 atoms, 45 k-points): 12 s (bands at 17 k-points) and 17 s (bands at 46 k-points) on 4 vCPUs (Intel Xeon).", "r²SCAN+SOC single point with band energies (12 atoms, 45 k-points, with a search for the band edges over many further k-points): 52 s on 16 vCPUs (Intel Xeon).", "Together these used 26 vCPU-minutes.", "Of these, the runs added for a study of the band edges with spin–orbit coupling (methods run: r²SCAN, r²SCAN+SOC) used 17 vCPU-minutes.", "A calculation may also rest on runs that weren't added for it."]}}